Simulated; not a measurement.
{"formula": "K2LiCdF6", "space_group": "Fm-3m", "property": "band gap", "method": {"name": "HSE06, without phonons or spin–orbit coupling", "program": "The DFT code, with its own PAW data", "known_error": "We have no test on such magnets, and in our tests on 44 magnetic insulators of 3d metals HSE06 missed the measured gap by 0.7 eV on average."}, "notes": ["The remaining notes are on the crystal's structure and ground state.", "Without a U, r²SCAN can turn an insulating oxide or halide with moments into a metal.", "r²SCAN can give a metal moments that are too large, or that the real one lacks, and can choose the wrong order."], "caution": "The crystal's structure or ground state is in some doubt; see the notes after the results.", "values": {"band_gap_eV": 0.25, "gap_type": null, "least_direct_gap_eV": null, "sizes_of_the_largest_moments_within_atomic_spheres_μB": {"Cd": 0.22, "F": 0.14}}, "structure": {"cell": {"a": 8.235}, "sites": [["K", "8c", 0.25, 0.25, 0.25], ["Li", "4a", 0, 0, 0], ["Cd", "4b", 0.5, 0.5, 0.5], ["F", "24e", 0.2427, 0, 0]], "relaxed_in": "r²SCAN", "starting_structure": "a calculated one from the Open Quantum Materials Database"}, "ground_state": {"method": "r²SCAN", "program": "dft", "energy_above_hull_meV_per_atom": 18, "band_gap_eV": 0.0, "magnetic_order": "ferromagnetic"}, "notes_on_the_results": {"notes": ["By itself the majority spin has a gap of 8.14 eV, and the minority spin one of 0.25.", "The band edges were sought over the whole zone, but the least direct gap wasn't.", "HSE06's state is the lowest that the DFT code found in a search among other orbitals, spin states and valences, in the ground state's cell and magnetic order.", "It lies 4.9 meV per atom below the state that HSE06 reaches without a search, which has no gap.", "Its orbitals appear to be complex ones, which carry currents even without spin–orbit coupling, since the DFT code gave up the symmetry between k and −k for them.", "Exact exchange can favour those in a structure that is held symmetric, whereas a distortion might favour real orbitals, with another gap.", "The search can miss a lower state, and doesn't try orders of the charges or orbitals that need a larger cell.", "The gap is from a k-mesh of 125 points, and changes by under 1% on one of 343.", "The remaining notes are on the crystal's structure and ground state.", "The Cd ions lie on a symmetry axis and, by a rough count from the net moment, may have their d level partly filled. Uniform strains that split it led to no clearly lower state, but no run started from a Jahn–Teller distortion that alternates from ion to ion. So r²SCAN could have missed a gap that needs such a distortion, or an order of the orbitals or charges."]}, "run_times": {"this_property": ["HSE06 single point (10 atoms, 5×5×5 k-mesh, spin-polarised): 36 s on 16 vCPUs (Intel Xeon).", "HSE06 search for a lower state of the electrons (10 atoms, 5×5×5 k-mesh, spin-polarised): 18 min on 16 vCPUs (Intel Xeon).", "HSE06 single point with a search for the band edges (10 atoms, 5×5×5 k-mesh, spin-polarised): 4.5 min on 16 vCPUs (Intel Xeon).", "HSE06 single point with a search for the band edges, on a denser k-mesh (10 atoms, 7×7×7 k-mesh, spin-polarised): 6.9 min on 16 vCPUs (Intel Xeon).", "Together these used 8.0 vCPU-hours."]}}